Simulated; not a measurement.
{"material": "amorphous Al₀.₅La₀.₅O₀.₉₁N₀.₃₉ on GaN", "family": "amorphous insulators on GaN and silicon carbide", "design": {"channel": "GaN", "host": "Al", "guest": "La", "share": 0.5, "nitrogen": 0.3}, "what": "one periodic stack of amorphous Al₀.₅La₀.₅O₀.₉₁N₀.₃₉ and GaN(0001), with two interfaces", "formula": "Al25Ga120La25H18N142O51", "method": "Quenched from the melt with the learned potential PET-MAD, and partly relaxed in r²SCAN with the channel's inner planes held. The barriers use this stack's line-up, HSE06 edges for the channel, and dielectric-dependent PBE0 edges for the vibrating glass. The channel is two mirrored halves, whose backs are capped with hydrogen and face each other across a gap.", "check_against_measurements": {"summary": "Barriers for holes were compared with 18 photoemission values from three groups, mostly of simple oxides on GaN. A change of insulator within one group's values was 0.63 eV off, against 1.03 eV for predicting no change, but among the metal oxides alone it was hardly better than predicting no change. Barriers for electrons failed the same check (1.6 eV off, no better than no change), and oxynitrides, the interface's own dipole and the other properties are unchecked.", "properties": {"barrier for holes": {"bar": "missed, with an error in a change of 0.63 eV, where 0.5 was allowed and predicting no change gives 1.03", "least_change_taken_as_resolved": "0.65 eV"}}, "failed": {"barrier for electrons": "an error in a change of 1.63 eV, against a bar of 0.50 and 1.60 for predicting no change"}}, "known_limit": "Against 12 measured cases on GaN and SiC, ten of this method's conduction edges were within about 0.8 eV, as often high as low. MgO's was about 3 eV too low, and that of an oxide of Al and Ti 1.5 eV too high. So a change in the barrier for electrons between insulators was no better than predicting none.", "caveats": ["By our own rule, a cell is partly crystallised if its cations' strongest Bragg peak is over half a perfect crystal's. Glassy ones have 0.15 to 0.4 of it, and some lie between.", "The hybrid's gaps of these glasses can miss those of real films by about 2 eV either way. Silica's is 9.9 eV against a measured 8.9 (Afanas'ev and Stesmans, 2000), and MgO's barriers on GaN are 2.3 eV for holes and 0.1 for electrons, against a measured 1.2 and 2.8 (Supardan and colleagues, 2019)."], "against_photoemission": "This very pair wasn't compared. In the check's Al₂O₃ on GaN, the insulator's conduction edge over the channel's valence edge is 0.13 eV above the median of 3 series of measurements (whose values span 0.8 eV), and the barrier for holes is within 0.1 eV of the median of 2 series of measurements (whose values span 0.8 eV). In the check's Al₀.₆₄Ti₀.₃₆O₁.₆₈ on GaN, the insulator's conduction edge over the channel's valence edge is 1.55 eV above one group's measured value, and the barrier for holes is 0.66 eV above one group's measured value. In the check's La₂O₃ on GaN, the barrier for holes is 0.97 eV below one group's measured value. Nitrogen moves the valence edge, and this design may miss by another amount.", "quench_ps": 13.8, "partly_crystallised": false, "strongest_bragg_peak_of_the_cations": 0.224, "barriers_ev": {"electrons": 1.83, "holes": -0.758}, "r2scan_gap_at_one_k_point_ev": 1.074, "largest_force_left_ev_angstrom": 0.226, "structure_from_learned_potential": {"lattice_angstrom": [[9.567, 5.524, 0.0], [-9.567, 5.524, 0.0], [0.0, 0.0, 47.743]], "sites_fractional": [["Ga", 0.0049, 0.5032, 0.5867], ["Ga", 0.1676, 0.8393, 0.5874], ["Ga", 0.9993, 0.0034, 0.5873], ["Ga", 0.1694, 0.3351, 0.5857], ["Ga", 0.3319, 0.6711, 0.5882], ["Ga", 0.333, 0.1673, 0.5868], ["Ga", 0.5075, 0.5117, 0.5928], ["Ga", 0.6674, 0.8367, 0.5857], ["Ga", 0.5018, 0.003, 0.5898], ["Ga", 0.6656, 0.3329, 0.5807], ["Ga", 0.8352, 0.6697, 0.5837], ["Ga", 0.8336, 0.1737, 0.5864], ["N", 0.1671, 0.6711, 0.574], ["N", 0.3361, 0.0033, 0.574], ["N", 0.1681, 0.1682, 0.5734], ["N", 0.3376, 0.5046, 0.576], ["N", 0.4987, 0.836, 0.5744], ["N", 0.5004, 0.3399, 0.5762], ["N", 0.6676, 0.6695, 0.5733], ["N", 0.834, 0.0067, 0.5742], ["N", 0.6663, 0.1673, 0.573], ["N", 0.8356, 0.4989, 0.5739], ["N", 0.0021, 0.8386, 0.5729], ["N", 0.0025, 0.3366, 0.5735], ["Ga", 0.1675, 0.6678, 0.5331], ["Ga", 0.334, 0.0, 0.5334], ["Ga", 0.1664, 0.1663, 0.5328], ["Ga", 0.3349, 0.5014, 0.5341], ["Ga", 0.4993, 0.8338, 0.5335], ["Ga", 0.498, 0.3347, 0.5332], ["Ga", 0.6655, 0.6665, 0.5329], ["Ga", 0.8337, 0.0006, 0.533], ["Ga", 0.666, 0.1644, 0.5321], ["Ga", 0.8352, 0.5008, 0.532], ["Ga", 0.0015, 0.835, 0.5325], ["Ga", 0.0004, 0.3336, 0.5327], ["N", 0.0, 0.5, 0.5199], ["N", 0.1667, 0.8333, 0.5199], ["N", 0.0, 0.0, 0.5199], ["N", 0.1667, 0.3333, 0.5199], ["N", 0.3333, 0.6667, 0.5199], ["N", 0.3333, 0.1667, 0.5199], ["N", 0.5, 0.5, 0.5199], ["N", 0.6667, 0.8333, 0.5199], ["N", 0.5, 0.0, 0.5199], ["N", 0.6667, 0.3333, 0.5199], ["N", 0.8333, 0.6667, 0.5199], ["N", 0.8333, 0.1667, 0.5199], ["Ga", 0.0, 0.5, 0.4789], ["Ga", 0.1667, 0.8333, 0.4789], ["Ga", 0.0, 0.0, 0.4789], ["Ga", 0.1667, 0.3333, 0.4789], ["Ga", 0.3333, 0.6667, 0.4789], ["Ga", 0.3333, 0.1667, 0.4789], ["Ga", 0.5, 0.5, 0.4789], ["Ga", 0.6667, 0.8333, 0.4789], ["Ga", 0.5, 0.0, 0.4789], ["Ga", 0.6667, 0.3333, 0.4789], ["Ga", 0.8333, 0.6667, 0.4789], ["Ga", 0.8333, 0.1667, 0.4789], ["N", 0.1667, 0.6667, 0.4655], ["N", 0.3333, 1.0, 0.4655], ["N", 0.1667, 0.1667, 0.4655], ["N", 0.3333, 0.5, 0.4655], ["N", 0.5, 0.8333, 0.4655], ["N", 0.5, 0.3333, 0.4655], ["N", 0.6667, 0.6667, 0.4655], ["N", 0.8333, 1.0, 0.4655], ["N", 0.6667, 0.1667, 0.4655], ["N", 0.8333, 0.5, 0.4655], ["N", 0.0, 0.8333, 0.4655], ["N", 1.0, 0.3333, 0.4655], ["Ga", 0.1667, 0.6667, 0.4245], ["Ga", 0.3333, 1.0, 0.4245], ["Ga", 0.1667, 0.1667, 0.4245], ["Ga", 0.3333, 0.5, 0.4245], ["Ga", 0.5, 0.8333, 0.4245], ["Ga", 0.5, 0.3333, 0.4245], ["Ga", 0.6667, 0.6667, 0.4245], ["Ga", 0.8333, 1.0, 0.4245], ["Ga", 0.6667, 0.1667, 0.4245], ["Ga", 0.8333, 0.5, 0.4245], ["Ga", 0.0, 0.8333, 0.4245], ["Ga", 1.0, 0.3333, 0.4245], ["N", 0.0, 0.5, 0.4111], ["N", 0.1667, 0.8333, 0.4111], ["N", 0.0, 0.0, 0.4111], ["N", 0.1667, 0.3333, 0.4111], ["N", 0.3333, 0.6667, 0.4111], ["N", 0.3333, 0.1667, 0.4111], ["N", 0.5, 0.5, 0.4111], ["N", 0.6667, 0.8333, 0.4111], ["N", 0.5, 0.0, 0.4111], ["N", 0.6667, 0.3333, 0.4111], ["N", 0.8333, 0.6667, 0.4111], ["N", 0.8333, 0.1667, 0.4111], ["Ga", 0.0, 0.5, 0.3701], ["Ga", 0.1667, 0.8333, 0.3701], ["Ga", 0.0, 0.0, 0.3701], ["Ga", 0.1667, 0.3333, 0.3701], ["Ga", 0.3333, 0.6667, 0.3701], ["Ga", 0.3333, 0.1667, 0.3701], ["Ga", 0.5, 0.5, 0.3701], ["Ga", 0.6667, 0.8333, 0.3701], ["Ga", 0.5, 0.0, 0.3701], ["Ga", 0.6667, 0.3333, 0.3701], ["Ga", 0.8333, 0.6667, 0.3701], ["Ga", 0.8333, 0.1667, 0.3701], ["N", 0.1667, 0.6667, 0.3567], ["N", 0.3333, 1.0, 0.3567], ["N", 0.1667, 0.1667, 0.3567], ["N", 0.3333, 0.5, 0.3567], ["N", 0.5, 0.8333, 0.3567], ["N", 0.5, 0.3333, 0.3567], ["N", 0.6667, 0.6667, 0.3567], ["N", 0.8333, 1.0, 0.3567], ["N", 0.6667, 0.1667, 0.3567], ["N", 0.8333, 0.5, 0.3567], ["N", 0.0, 0.8333, 0.3567], ["N", 1.0, 0.3333, 0.3567], ["H", 0.3333, 1.0, 0.3353], ["H", 0.1667, 0.1667, 0.3353], ["H", 0.3333, 0.5, 0.3353], ["H", 0.5, 0.8333, 0.3353], ["H", 0.6667, 0.6667, 0.3353], ["H", 0.6667, 0.1667, 0.3353], ["H", 0.8333, 0.5, 0.3353], ["H", 0.0, 0.8333, 0.3353], ["H", 1.0, 0.3333, 0.3353], ["Ga", 0.9972, 0.492, 0.0008], ["Ga", 0.158, 0.8296, 0.0099], ["Ga", 0.989, 0.0075, 0.9996], ["Ga", 0.1773, 0.3426, 0.9954], ["Ga", 0.3361, 0.6676, 0.9947], ["Ga", 0.3278, 0.1626, 0.0109], ["Ga", 0.5069, 0.4916, 0.0004], ["Ga", 0.6626, 0.8201, 0.0007], ["Ga", 0.4912, 0.9917, 0.0009], ["Ga", 0.6738, 0.3255, 0.9982], ["Ga", 0.8462, 0.6658, 0.9956], ["Ga", 0.8541, 0.1542, 0.0007], ["N", 0.166, 0.6643, 0.013], ["N", 0.3289, 0.9955, 0.0162], ["N", 0.1642, 0.17, 0.013], ["N", 0.3415, 0.5034, 0.0118], ["N", 0.4955, 0.827, 0.0128], ["N", 0.5042, 0.322, 0.0143], ["N", 0.6744, 0.6574, 0.0128], ["N", 0.8214, 0.9828, 0.0175], ["N", 0.6739, 0.1574, 0.0112], ["N", 0.8323, 0.4955, 0.0128], ["N", 0.997, 0.8417, 0.0138], ["N", 0.0077, 0.3309, 0.0136], ["Ga", 0.1676, 0.6632, 0.0549], ["Ga", 0.3349, 0.9991, 0.0575], ["Ga", 0.1623, 0.1677, 0.0551], ["Ga", 0.3341, 0.5007, 0.053], ["Ga", 0.4995, 0.8312, 0.0538], ["Ga", 0.5041, 0.3357, 0.0557], ["Ga", 0.6686, 0.6662, 0.0537], ["Ga", 0.8309, 0.998, 0.0563], ["Ga", 0.6688, 0.1658, 0.0533], ["Ga", 0.833, 0.5002, 0.0537], ["Ga", 0.9953, 0.834, 0.0551], ["Ga", 0.001, 0.3326, 0.0542], ["N", 0.0, 0.5, 0.0678], ["N", 0.1667, 0.8333, 0.0678], ["N", 0.0, 0.0, 0.0678], ["N", 0.1667, 0.3333, 0.0678], ["N", 0.3333, 0.6667, 0.0678], ["N", 0.3333, 0.1667, 0.0678], ["N", 0.5, 0.5, 0.0678], ["N", 0.6667, 0.8333, 0.0678], ["N", 0.5, 0.0, 0.0678], ["N", 0.6667, 0.3333, 0.0678], ["N", 0.8333, 0.6667, 0.0678], ["N", 0.8333, 0.1667, 0.0678], ["Ga", 0.0, 0.5, 0.1088], ["Ga", 0.1667, 0.8333, 0.1088], ["Ga", 0.0, 0.0, 0.1088], ["Ga", 0.1667, 0.3333, 0.1088], ["Ga", 0.3333, 0.6667, 0.1088], ["Ga", 0.3333, 0.1667, 0.1088], ["Ga", 0.5, 0.5, 0.1088], ["Ga", 0.6667, 0.8333, 0.1088], ["Ga", 0.5, 0.0, 0.1088], ["Ga", 0.6667, 0.3333, 0.1088], ["Ga", 0.8333, 0.6667, 0.1088], ["Ga", 0.8333, 0.1667, 0.1088], ["N", 0.1667, 0.6667, 0.1222], ["N", 0.3333, 1.0, 0.1222], ["N", 0.1667, 0.1667, 0.1222], ["N", 0.3333, 0.5, 0.1222], ["N", 0.5, 0.8333, 0.1222], ["N", 0.5, 0.3333, 0.1222], ["N", 0.6667, 0.6667, 0.1222], ["N", 0.8333, 1.0, 0.1222], ["N", 0.6667, 0.1667, 0.1222], ["N", 0.8333, 0.5, 0.1222], ["N", 0.0, 0.8333, 0.1222], ["N", 1.0, 0.3333, 0.1222], ["Ga", 0.1667, 0.6667, 0.1632], ["Ga", 0.3333, 1.0, 0.1632], ["Ga", 0.1667, 0.1667, 0.1632], ["Ga", 0.3333, 0.5, 0.1632], ["Ga", 0.5, 0.8333, 0.1632], ["Ga", 0.5, 0.3333, 0.1632], ["Ga", 0.6667, 0.6667, 0.1632], ["Ga", 0.8333, 1.0, 0.1632], ["Ga", 0.6667, 0.1667, 0.1632], ["Ga", 0.8333, 0.5, 0.1632], ["Ga", 0.0, 0.8333, 0.1632], ["Ga", 1.0, 0.3333, 0.1632], ["N", 0.0, 0.5, 0.1766], ["N", 0.1667, 0.8333, 0.1766], ["N", 0.0, 0.0, 0.1766], ["N", 0.1667, 0.3333, 0.1766], ["N", 0.3333, 0.6667, 0.1766], ["N", 0.3333, 0.1667, 0.1766], ["N", 0.5, 0.5, 0.1766], ["N", 0.6667, 0.8333, 0.1766], ["N", 0.5, 0.0, 0.1766], ["N", 0.6667, 0.3333, 0.1766], ["N", 0.8333, 0.6667, 0.1766], ["N", 0.8333, 0.1667, 0.1766], ["Ga", 0.0, 0.5, 0.2176], ["Ga", 0.1667, 0.8333, 0.2176], ["Ga", 0.0, 0.0, 0.2176], ["Ga", 0.1667, 0.3333, 0.2176], ["Ga", 0.3333, 0.6667, 0.2176], ["Ga", 0.3333, 0.1667, 0.2176], ["Ga", 0.5, 0.5, 0.2176], ["Ga", 0.6667, 0.8333, 0.2176], ["Ga", 0.5, 0.0, 0.2176], ["Ga", 0.6667, 0.3333, 0.2176], ["Ga", 0.8333, 0.6667, 0.2176], ["Ga", 0.8333, 0.1667, 0.2176], ["N", 0.1667, 0.6667, 0.231], ["N", 0.3333, 1.0, 0.231], ["N", 0.1667, 0.1667, 0.231], ["N", 0.3333, 0.5, 0.231], ["N", 0.5, 0.8333, 0.231], ["N", 0.5, 0.3333, 0.231], ["N", 0.6667, 0.6667, 0.231], ["N", 0.8333, 1.0, 0.231], ["N", 0.6667, 0.1667, 0.231], ["N", 0.8333, 0.5, 0.231], ["N", 0.0, 0.8333, 0.231], ["N", 1.0, 0.3333, 0.231], ["H", 0.3333, 1.0, 0.2524], ["H", 0.1667, 0.1667, 0.2524], ["H", 0.3333, 0.5, 0.2524], ["H", 0.5, 0.8333, 0.2524], ["H", 0.6667, 0.6667, 0.2524], ["H", 0.6667, 0.1667, 0.2524], ["H", 0.8333, 0.5, 0.2524], ["H", 0.0, 0.8333, 0.2524], ["H", 1.0, 0.3333, 0.2524], ["O", 0.6496, 0.9138, 0.9126], ["N", 0.1926, 0.357, 0.9551], ["N", 0.5357, 0.5535, 0.6314], ["N", 0.164, 0.8385, 0.6277], ["La", 0.8384, 0.4739, 0.9274], ["O", 0.6813, 0.772, 0.8612], ["La", 0.4775, 0.2931, 0.6748], ["Al", 0.987, 0.8239, 0.6386], ["O", 0.0152, 0.3032, 0.6737], ["O", 0.7212, 0.6241, 0.911], ["O", 0.1869, 0.493, 0.8108], ["O", 0.6626, 0.8441, 0.6246], ["O", 0.651, 0.1047, 0.7997], ["O", 0.3772, 0.2756, 0.8], ["La", 0.425, 0.8375, 0.8943], ["O", 0.3754, 0.2805, 0.906], ["Al", 0.0068, 0.3354, 0.6389], ["La", 0.1444, 0.9545, 0.7037], ["N", 0.5089, 0.0382, 0.628], ["O", 0.952, 0.0454, 0.7999], ["O", 0.9462, 0.2617, 0.8532], ["O", 0.8545, 0.6687, 0.6218], ["O", 0.4568, 0.7496, 0.7925], ["Al", 0.6129, 0.1622, 0.8864], ["La", 0.1735, 0.0448, 0.8911], ["O", 0.3374, 0.9676, 0.7813], ["O", 0.6525, 0.7931, 0.9626], ["La", 0.4516, 0.3497, 0.8601], ["Al", 0.3341, 0.0036, 0.6404], ["La", 0.7983, 0.0801, 0.7671], ["La", 0.4879, 0.589, 0.9348], ["N", 0.8447, 0.7971, 0.6663], ["O", 0.8322, 0.2191, 0.625], ["Al", 0.6752, 0.114, 0.648], ["O", 0.1344, 0.2974, 0.6243], ["O", 0.9993, 0.4793, 0.9626], ["La", 0.4317, 0.178, 0.7619], ["N", 0.0905, 0.5333, 0.9091], ["O", 0.3301, 0.6836, 0.6285], ["Al", 0.2539, 0.6634, 0.7341], ["La", 0.9676, 0.8917, 0.8294], ["O", 0.673, 0.3013, 0.9594], ["N", 0.4563, 0.5295, 0.8287], ["O", 0.4343, 0.459, 0.7062], ["N", 0.9251, 0.084, 0.9681], ["O", 0.5938, 0.0272, 0.8629], ["O", 0.1267, 0.5892, 0.761], ["O", 0.6217, 0.2865, 0.8636], ["Al", 0.3595, 0.617, 0.8169], ["O", 0.158, 0.8491, 0.8291], ["O", 0.1521, 0.0562, 0.9433], ["N", 0.4458, 0.7274, 0.7331], ["O", 0.7157, 0.8293, 0.7581], ["La", 0.8813, 0.5508, 0.6998], ["N", 0.8631, 0.6384, 0.8533], ["Al", 0.0801, 0.1757, 0.9441], ["La", 0.166, 0.2913, 0.7136], ["La", 0.0887, 0.6638, 0.8595], ["La", 0.1691, 0.773, 0.9435], ["N", 0.9298, 0.6993, 0.959], ["O", 0.1961, 0.1834, 0.6754], ["La", 0.8609, 0.8496, 0.9371], ["La", 0.7298, 0.8423, 0.7054], ["O", 0.4464, 0.9937, 0.9638], ["O", 0.2225, 0.5283, 0.7091], ["O", 0.2391, 0.8126, 0.7254], ["Al", 0.6704, 0.2347, 0.7146], ["La", 0.6747, 0.0733, 0.9456], ["La", 0.444, 0.9341, 0.8189], ["N", 0.5121, 0.7347, 0.6776], ["O", 0.3047, 0.149, 0.6262], ["N", 0.522, 0.5323, 0.7656], ["N", 0.1969, 0.2002, 0.8541], ["N", 0.5869, 0.3328, 0.7235], ["O", 0.4216, 0.5542, 0.888], ["N", 0.8766, 0.7255, 0.7924], ["O", 0.2074, 0.837, 0.897], ["O", 0.2425, 0.142, 0.735], ["Al", 0.0511, 0.4753, 0.7892], ["O", 0.7097, 0.4861, 0.6678], ["Al", 0.4975, 0.6968, 0.6411], ["La", 0.1165, 0.796, 0.774], ["O", 0.6095, 0.0773, 0.733], ["Al", 0.528, 0.7035, 0.7637], ["Al", 0.8185, 0.9361, 0.6463], ["O", 0.641, 0.194, 0.6775], ["Al", 0.1472, 0.4926, 0.9441], ["N", 0.7589, 0.0321, 0.6698], ["Al", 0.567, 0.4836, 0.7321], ["Al", 0.8228, 0.5805, 0.8161], ["Al", 0.8143, 0.7392, 0.7582], ["Al", 0.1541, 0.1589, 0.6398], ["O", 0.0447, 0.5033, 0.6258], ["N", 0.9323, 0.8927, 0.8867], ["N", 0.9935, 0.9957, 0.6276], ["La", 0.4222, 0.2102, 0.9448], ["O", 0.0719, 0.6687, 0.6729], ["O", 0.919, 0.1037, 0.7201], ["La", 0.7777, 0.2861, 0.8282], ["N", 0.3754, 0.7237, 0.8494], ["La", 0.4634, 0.9221, 0.698], ["La", 0.1419, 0.3668, 0.8823], ["La", 0.8181, 0.0335, 0.8775], ["Al", 0.8695, 0.1847, 0.6934], ["Al", 0.4078, 0.6055, 0.7033], ["O", 0.5137, 0.4452, 0.9636], ["O", 0.9532, 0.5251, 0.811], ["Al", 0.7897, 0.7116, 0.8783], ["O", 0.8528, 0.3179, 0.7132], ["N", 0.343, 0.027, 0.678], ["Al", 0.1588, 0.6739, 0.6417], ["N", 0.3065, 0.6637, 0.9551], ["O", 0.0261, 0.1661, 0.9087], ["O", 0.7645, 0.2243, 0.9074], ["O", 0.9785, 0.8244, 0.7395], ["O", 0.4785, 0.0752, 0.9106], ["Al", 0.7148, 0.6191, 0.6472], ["La", 0.152, 0.2535, 0.8095], ["Al", 0.5139, 0.4568, 0.7996], ["O", 0.9525, 0.2973, 0.7846], ["O", 0.6578, 0.4323, 0.8101], ["O", 0.7344, 0.6336, 0.7263], ["Al", 0.5022, 0.6558, 0.8578]]}, "structure_after_r2scan": {"lattice_angstrom": [[9.567, 5.524, 0.0], [-9.567, 5.524, 0.0], [0.0, 0.0, 47.743]], "sites_fractional": [["Ga", 0.0049, 0.5047, 0.5869], ["Ga", 0.1696, 0.8427, 0.5865], ["Ga", 0.0002, 0.0017, 0.589], ["Ga", 0.1688, 0.3349, 0.586], ["Ga", 0.3312, 0.672, 0.5882], ["Ga", 0.3336, 0.1697, 0.5871], ["Ga", 0.5074, 0.5147, 0.5927], ["Ga", 0.6686, 0.8387, 0.5861], ["Ga", 0.5027, 0.0054, 0.5896], ["Ga", 0.6659, 0.3326, 0.5819], ["Ga", 0.8359, 0.6717, 0.5845], ["Ga", 0.8344, 0.1753, 0.5867], ["N", 0.1671, 0.6717, 0.5737], ["N", 0.3385, 0.0074, 0.5733], ["N", 0.1673, 0.1681, 0.5736], ["N", 0.3363, 0.5051, 0.5757], ["N", 0.499, 0.8367, 0.5744], ["N", 0.5017, 0.3419, 0.5761], ["N", 0.6691, 0.6719, 0.5732], ["N", 0.8364, 0.0085, 0.5746], ["N", 0.668, 0.1687, 0.5726], ["N", 0.8355, 0.5001, 0.5741], ["N", 0.0018, 0.8392, 0.5728], ["N", 0.0031, 0.3386, 0.5735], ["Ga", 0.1675, 0.6678, 0.5331], ["Ga", 0.3345, 0.0009, 0.5333], ["Ga", 0.1661, 0.1659, 0.5332], ["Ga", 0.3347, 0.5014, 0.5343], ["Ga", 0.4994, 0.8339, 0.5337], ["Ga", 0.4984, 0.335, 0.5336], ["Ga", 0.6659, 0.6669, 0.5332], ["Ga", 0.8344, 0.001, 0.5336], ["Ga", 0.6662, 0.1649, 0.5323], ["Ga", 0.835, 0.5009, 0.5325], ["Ga", 0.001, 0.8352, 0.5328], ["Ga", 0.0004, 0.3338, 0.5329], ["N", 0.0, 0.5, 0.5199], ["N", 0.1667, 0.8333, 0.5199], ["N", 0.0, 0.0, 0.5199], ["N", 0.1667, 0.3333, 0.5199], ["N", 0.3333, 0.6667, 0.5199], ["N", 0.3333, 0.1667, 0.5199], ["N", 0.5, 0.5, 0.5199], ["N", 0.6667, 0.8333, 0.5199], ["N", 0.5, 0.0, 0.5199], ["N", 0.6667, 0.3333, 0.5199], ["N", 0.8333, 0.6667, 0.5199], ["N", 0.8333, 0.1667, 0.5199], ["Ga", 0.0, 0.5, 0.4789], ["Ga", 0.1667, 0.8333, 0.4789], ["Ga", 0.0, 0.0, 0.4789], ["Ga", 0.1667, 0.3333, 0.4789], ["Ga", 0.3333, 0.6667, 0.4789], ["Ga", 0.3333, 0.1667, 0.4789], ["Ga", 0.5, 0.5, 0.4789], ["Ga", 0.6667, 0.8333, 0.4789], ["Ga", 0.5, 0.0, 0.4789], ["Ga", 0.6667, 0.3333, 0.4789], ["Ga", 0.8333, 0.6667, 0.4789], ["Ga", 0.8333, 0.1667, 0.4789], ["N", 0.1667, 0.6667, 0.4655], ["N", 0.3333, 1.0, 0.4655], ["N", 0.1667, 0.1667, 0.4655], ["N", 0.3333, 0.5, 0.4655], ["N", 0.5, 0.8333, 0.4655], ["N", 0.5, 0.3333, 0.4655], ["N", 0.6667, 0.6667, 0.4655], ["N", 0.8333, 1.0, 0.4655], ["N", 0.6667, 0.1667, 0.4655], ["N", 0.8333, 0.5, 0.4655], ["N", 0.0, 0.8333, 0.4655], ["N", 1.0, 0.3333, 0.4655], ["Ga", 0.1667, 0.6667, 0.4245], ["Ga", 0.3333, 1.0, 0.4245], ["Ga", 0.1667, 0.1667, 0.4245], ["Ga", 0.3333, 0.5, 0.4245], ["Ga", 0.5, 0.8333, 0.4245], ["Ga", 0.5, 0.3333, 0.4245], ["Ga", 0.6667, 0.6667, 0.4245], ["Ga", 0.8333, 1.0, 0.4245], ["Ga", 0.6667, 0.1667, 0.4245], ["Ga", 0.8333, 0.5, 0.4245], ["Ga", 0.0, 0.8333, 0.4245], ["Ga", 1.0, 0.3333, 0.4245], ["N", 0.0, 0.5, 0.4111], ["N", 0.1667, 0.8333, 0.4111], ["N", 0.0, 0.0, 0.4111], ["N", 0.1667, 0.3333, 0.4111], ["N", 0.3333, 0.6667, 0.4111], ["N", 0.3333, 0.1667, 0.4111], ["N", 0.5, 0.5, 0.4111], ["N", 0.6667, 0.8333, 0.4111], ["N", 0.5, 0.0, 0.4111], ["N", 0.6667, 0.3333, 0.4111], ["N", 0.8333, 0.6667, 0.4111], ["N", 0.8333, 0.1667, 0.4111], ["Ga", 0.0, 0.5, 0.3701], ["Ga", 0.1667, 0.8333, 0.3701], ["Ga", 0.0, 0.0, 0.3701], ["Ga", 0.1667, 0.3333, 0.3701], ["Ga", 0.3333, 0.6667, 0.3701], ["Ga", 0.3333, 0.1667, 0.3701], ["Ga", 0.5, 0.5, 0.3701], ["Ga", 0.6667, 0.8333, 0.3701], ["Ga", 0.5, 0.0, 0.3701], ["Ga", 0.6667, 0.3333, 0.3701], ["Ga", 0.8333, 0.6667, 0.3701], ["Ga", 0.8333, 0.1667, 0.3701], ["N", 0.1667, 0.6667, 0.3567], ["N", 0.3333, 1.0, 0.3567], ["N", 0.1667, 0.1667, 0.3567], ["N", 0.3333, 0.5, 0.3567], ["N", 0.5, 0.8333, 0.3567], ["N", 0.5, 0.3333, 0.3567], ["N", 0.6667, 0.6667, 0.3567], ["N", 0.8333, 1.0, 0.3567], ["N", 0.6667, 0.1667, 0.3567], ["N", 0.8333, 0.5, 0.3567], ["N", 0.0, 0.8333, 0.3567], ["N", 1.0, 0.3333, 0.3567], ["H", 0.3333, 1.0, 0.3353], ["H", 0.1667, 0.1667, 0.3353], ["H", 0.3333, 0.5, 0.3353], ["H", 0.5, 0.8333, 0.3353], ["H", 0.6667, 0.6667, 0.3353], ["H", 0.6667, 0.1667, 0.3353], ["H", 0.8333, 0.5, 0.3353], ["H", 0.0, 0.8333, 0.3353], ["H", 1.0, 0.3333, 0.3353], ["Ga", 0.9946, 0.491, 0.0006], ["Ga", 0.1296, 0.8146, 1.0], ["Ga", 0.9864, 0.007, 0.0003], ["Ga", 0.1758, 0.3435, 0.996], ["Ga", 0.3293, 0.6677, 0.9961], ["Ga", 0.3226, 0.1559, 0.0101], ["Ga", 0.5044, 0.4904, 0.0011], ["Ga", 0.6605, 0.8204, 0.0002], ["Ga", 0.4857, 0.9888, 0.9999], ["Ga", 0.6721, 0.3253, 0.9979], ["Ga", 0.8467, 0.671, 0.9981], ["Ga", 0.8529, 0.1554, 0.0011], ["N", 0.1597, 0.6632, 0.013], ["N", 0.3156, 0.9841, 0.0135], ["N", 0.1629, 0.1708, 0.0132], ["N", 0.3402, 0.5036, 0.0124], ["N", 0.4945, 0.8272, 0.0128], ["N", 0.4998, 0.318, 0.014], ["N", 0.6714, 0.6577, 0.0131], ["N", 0.8175, 0.9836, 0.0174], ["N", 0.6705, 0.1563, 0.011], ["N", 0.8297, 0.4954, 0.0129], ["N", 0.9902, 0.8442, 0.0161], ["N", 0.0059, 0.3306, 0.0139], ["Ga", 0.1668, 0.6663, 0.0538], ["Ga", 0.3311, 0.9948, 0.0551], ["Ga", 0.1626, 0.1677, 0.0549], ["Ga", 0.3336, 0.501, 0.0532], ["Ga", 0.4994, 0.8314, 0.0536], ["Ga", 0.5029, 0.3342, 0.0552], ["Ga", 0.669, 0.6669, 0.0537], ["Ga", 0.8308, 0.9976, 0.0561], ["Ga", 0.6682, 0.1652, 0.0529], ["Ga", 0.8329, 0.5002, 0.0538], ["Ga", 0.9984, 0.8347, 0.0554], ["Ga", 0.0012, 0.3333, 0.0543], ["N", 0.0, 0.5, 0.0678], ["N", 0.1667, 0.8333, 0.0678], ["N", 0.0, 0.0, 0.0678], ["N", 0.1667, 0.3333, 0.0678], ["N", 0.3333, 0.6667, 0.0678], ["N", 0.3333, 0.1667, 0.0678], ["N", 0.5, 0.5, 0.0678], ["N", 0.6667, 0.8333, 0.0678], ["N", 0.5, 0.0, 0.0678], ["N", 0.6667, 0.3333, 0.0678], ["N", 0.8333, 0.6667, 0.0678], ["N", 0.8333, 0.1667, 0.0678], ["Ga", 0.0, 0.5, 0.1088], ["Ga", 0.1667, 0.8333, 0.1088], ["Ga", 0.0, 0.0, 0.1088], ["Ga", 0.1667, 0.3333, 0.1088], ["Ga", 0.3333, 0.6667, 0.1088], ["Ga", 0.3333, 0.1667, 0.1088], ["Ga", 0.5, 0.5, 0.1088], ["Ga", 0.6667, 0.8333, 0.1088], ["Ga", 0.5, 0.0, 0.1088], ["Ga", 0.6667, 0.3333, 0.1088], ["Ga", 0.8333, 0.6667, 0.1088], ["Ga", 0.8333, 0.1667, 0.1088], ["N", 0.1667, 0.6667, 0.1222], ["N", 0.3333, 1.0, 0.1222], ["N", 0.1667, 0.1667, 0.1222], ["N", 0.3333, 0.5, 0.1222], ["N", 0.5, 0.8333, 0.1222], ["N", 0.5, 0.3333, 0.1222], ["N", 0.6667, 0.6667, 0.1222], ["N", 0.8333, 1.0, 0.1222], ["N", 0.6667, 0.1667, 0.1222], ["N", 0.8333, 0.5, 0.1222], ["N", 0.0, 0.8333, 0.1222], ["N", 1.0, 0.3333, 0.1222], ["Ga", 0.1667, 0.6667, 0.1632], ["Ga", 0.3333, 1.0, 0.1632], ["Ga", 0.1667, 0.1667, 0.1632], ["Ga", 0.3333, 0.5, 0.1632], ["Ga", 0.5, 0.8333, 0.1632], ["Ga", 0.5, 0.3333, 0.1632], ["Ga", 0.6667, 0.6667, 0.1632], ["Ga", 0.8333, 1.0, 0.1632], ["Ga", 0.6667, 0.1667, 0.1632], ["Ga", 0.8333, 0.5, 0.1632], ["Ga", 0.0, 0.8333, 0.1632], ["Ga", 1.0, 0.3333, 0.1632], ["N", 0.0, 0.5, 0.1766], ["N", 0.1667, 0.8333, 0.1766], ["N", 0.0, 0.0, 0.1766], ["N", 0.1667, 0.3333, 0.1766], ["N", 0.3333, 0.6667, 0.1766], ["N", 0.3333, 0.1667, 0.1766], ["N", 0.5, 0.5, 0.1766], ["N", 0.6667, 0.8333, 0.1766], ["N", 0.5, 0.0, 0.1766], ["N", 0.6667, 0.3333, 0.1766], ["N", 0.8333, 0.6667, 0.1766], ["N", 0.8333, 0.1667, 0.1766], ["Ga", 0.0, 0.5, 0.2176], ["Ga", 0.1667, 0.8333, 0.2176], ["Ga", 0.0, 0.0, 0.2176], ["Ga", 0.1667, 0.3333, 0.2176], ["Ga", 0.3333, 0.6667, 0.2176], ["Ga", 0.3333, 0.1667, 0.2176], ["Ga", 0.5, 0.5, 0.2176], ["Ga", 0.6667, 0.8333, 0.2176], ["Ga", 0.5, 0.0, 0.2176], ["Ga", 0.6667, 0.3333, 0.2176], ["Ga", 0.8333, 0.6667, 0.2176], ["Ga", 0.8333, 0.1667, 0.2176], ["N", 0.1667, 0.6667, 0.231], ["N", 0.3333, 1.0, 0.231], ["N", 0.1667, 0.1667, 0.231], ["N", 0.3333, 0.5, 0.231], ["N", 0.5, 0.8333, 0.231], ["N", 0.5, 0.3333, 0.231], ["N", 0.6667, 0.6667, 0.231], ["N", 0.8333, 1.0, 0.231], ["N", 0.6667, 0.1667, 0.231], ["N", 0.8333, 0.5, 0.231], ["N", 0.0, 0.8333, 0.231], ["N", 1.0, 0.3333, 0.231], ["H", 0.3333, 1.0, 0.2524], ["H", 0.1667, 0.1667, 0.2524], ["H", 0.3333, 0.5, 0.2524], ["H", 0.5, 0.8333, 0.2524], ["H", 0.6667, 0.6667, 0.2524], ["H", 0.6667, 0.1667, 0.2524], ["H", 0.8333, 0.5, 0.2524], ["H", 0.0, 0.8333, 0.2524], ["H", 1.0, 0.3333, 0.2524], ["O", 0.6713, 0.9295, 0.9112], ["N", 0.1926, 0.3623, 0.9557], ["N", 0.5334, 0.561, 0.6308], ["N", 0.173, 0.8478, 0.6257], ["La", 0.8473, 0.4671, 0.9249], ["O", 0.6986, 0.7716, 0.8603], ["La", 0.4703, 0.2963, 0.6757], ["Al", 0.9895, 0.8084, 0.6427], ["O", 0.0173, 0.3119, 0.6737], ["O", 0.7554, 0.6295, 0.9111], ["O", 0.1839, 0.5177, 0.8141], ["O", 0.6642, 0.8509, 0.6245], ["O", 0.6668, 0.1285, 0.7995], ["O", 0.3728, 0.2839, 0.7998], ["La", 0.4426, 0.852, 0.8915], ["O", 0.3896, 0.314, 0.9088], ["Al", 0.0071, 0.3399, 0.639], ["La", 0.1419, 0.966, 0.7033], ["N", 0.5125, 0.0491, 0.6273], ["O", 0.9493, 0.0594, 0.8052], ["O", 0.963, 0.2837, 0.8534], ["O", 0.8512, 0.6699, 0.6223], ["O", 0.457, 0.7574, 0.7916], ["Al", 0.6199, 0.1744, 0.8872], ["La", 0.184, 0.055, 0.8915], ["O", 0.3457, 0.9789, 0.7781], ["O", 0.6571, 0.7931, 0.962], ["La", 0.4621, 0.3691, 0.8626], ["Al", 0.3361, 0.0101, 0.6397], ["La", 0.8141, 0.0956, 0.7682], ["La", 0.4726, 0.5832, 0.9362], ["N", 0.836, 0.7965, 0.6671], ["O", 0.8327, 0.2281, 0.6245], ["Al", 0.676, 0.1206, 0.648], ["O", 0.1311, 0.2972, 0.6242], ["O", 0.9852, 0.4598, 0.9629], ["La", 0.4372, 0.1951, 0.7624], ["N", 0.0983, 0.5443, 0.9105], ["O", 0.3283, 0.6883, 0.6281], ["Al", 0.2555, 0.6709, 0.7329], ["La", 0.9755, 0.8926, 0.8285], ["O", 0.6756, 0.3049, 0.9592], ["N", 0.4536, 0.5365, 0.8288], ["O", 0.4309, 0.4664, 0.706], ["N", 0.9264, 0.0837, 0.9681], ["O", 0.6099, 0.0536, 0.8613], ["O", 0.137, 0.6032, 0.7608], ["O", 0.6381, 0.3144, 0.8683], ["Al", 0.3634, 0.6295, 0.8171], ["O", 0.1673, 0.8439, 0.8242], ["O", 0.1625, 0.0697, 0.943], ["N", 0.447, 0.7336, 0.7323], ["O", 0.7178, 0.8398, 0.7585], ["La", 0.8676, 0.563, 0.701], ["N", 0.8788, 0.6424, 0.8511], ["Al", 0.083, 0.1806, 0.9446], ["La", 0.1632, 0.3016, 0.7158], ["La", 0.1057, 0.665, 0.8554], ["La", 0.197, 0.7895, 0.9384], ["N", 0.9857, 0.7384, 0.9655], ["O", 0.1948, 0.1915, 0.676], ["La", 0.868, 0.8524, 0.9368], ["La", 0.7257, 0.8534, 0.7058], ["O", 0.4535, 0.9921, 0.9622], ["O", 0.222, 0.5403, 0.707], ["O", 0.2321, 0.813, 0.723], ["Al", 0.6735, 0.2451, 0.7144], ["La", 0.6848, 0.0771, 0.9456], ["La", 0.4528, 0.9462, 0.8159], ["N", 0.5111, 0.7456, 0.677], ["O", 0.3055, 0.1561, 0.6262], ["N", 0.519, 0.5382, 0.7658], ["N", 0.2124, 0.2149, 0.8569], ["N", 0.591, 0.3453, 0.723], ["O", 0.4386, 0.5802, 0.8882], ["N", 0.8792, 0.7313, 0.7913], ["O", 0.2227, 0.8443, 0.8902], ["O", 0.2472, 0.1541, 0.7345], ["Al", 0.0592, 0.4803, 0.7873], ["O", 0.7029, 0.4888, 0.6673], ["Al", 0.4975, 0.705, 0.6409], ["La", 0.1216, 0.8043, 0.7721], ["O", 0.6199, 0.0893, 0.7326], ["Al", 0.5288, 0.7115, 0.7632], ["Al", 0.8201, 0.9375, 0.6469], ["O", 0.6376, 0.1966, 0.6776], ["Al", 0.143, 0.4955, 0.9458], ["N", 0.7636, 0.0417, 0.6691], ["Al", 0.5615, 0.491, 0.732], ["Al", 0.8249, 0.5828, 0.8141], ["Al", 0.8144, 0.7476, 0.7577], ["Al", 0.1522, 0.1601, 0.6407], ["O", 0.046, 0.5094, 0.6261], ["N", 0.9463, 0.8981, 0.8867], ["N", 0.9962, 0.9923, 0.6291], ["La", 0.4311, 0.2202, 0.945], ["O", 0.0441, 0.6996, 0.6668], ["O", 0.9202, 0.1139, 0.7198], ["La", 0.7758, 0.2976, 0.8318], ["N", 0.3981, 0.7457, 0.8483], ["La", 0.4641, 0.9331, 0.6985], ["La", 0.1506, 0.377, 0.8843], ["La", 0.8349, 0.0428, 0.876], ["Al", 0.8705, 0.1946, 0.6931], ["Al", 0.4067, 0.6135, 0.7021], ["O", 0.5189, 0.452, 0.9643], ["O", 0.9359, 0.5075, 0.8056], ["Al", 0.8105, 0.715, 0.8777], ["O", 0.8549, 0.3326, 0.7117], ["N", 0.339, 0.0305, 0.6771], ["Al", 0.1573, 0.6841, 0.6406], ["N", 0.303, 0.6632, 0.9568], ["O", 0.0273, 0.1719, 0.9093], ["O", 0.7723, 0.2323, 0.9076], ["O", 0.9735, 0.8261, 0.7376], ["O", 0.48, 0.085, 0.9098], ["Al", 0.7104, 0.6246, 0.6474], ["La", 0.1563, 0.2693, 0.8124], ["Al", 0.5111, 0.4643, 0.8], ["O", 0.0112, 0.3129, 0.7762], ["O", 0.6528, 0.4396, 0.8115], ["O", 0.7272, 0.6413, 0.7262], ["Al", 0.5177, 0.6701, 0.8566]]}, "definitions": "The barrier for holes is the channel's valence edge less the insulator's, and that for electrons is the insulator's conduction edge less the channel's. By our own rule, the glass's valence edge passes over one filled level for every 20 anions, which in oxides usually puts it 0.2 to 0.7 eV under the highest, and with nitrogen can put it further. Its conduction edge passes over up to as many empty levels that are spread over fewer than ten atoms.", "run_times": ["r²SCAN and HSE06 on the channel's crystal (4 atoms): 11 s on 16 vCPUs (Intel Xeon).", "melt, quench and vibrations of the glass with PET-MAD, 6 runs (106 atoms): 1,598 to 2,016 s each on 4 vCPUs (AMD EPYC).", "r²SCAN relaxation of the glass in the DFT code, 6 runs (106 atoms): 234 to 486 s each on 16 vCPUs (AMD EPYC).", "levels of the glass in the DFT code, once with HSE06 and twice with dielectric-dependent PBE0, 6 runs (106 atoms): 245 to 659 s each on 16 vCPUs (AMD EPYC, Intel Xeon).", "melt and quench of the insulator on the channel with PET-MAD, 10 runs (291 atoms): 1,149 to 1,602 s each on 16 vCPUs (AMD EPYC).", "r²SCAN relaxation of the stack in the DFT code, 10 runs (381 atoms): 429 to 1,952 s each on 16 vCPUs (AMD EPYC, Intel Xeon)."]}